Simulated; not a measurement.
{"material": "Sc₂Sb on H-terminated diamond(110)", "family": "contacts to diamond", "design": {"semiconductor": "diamond", "face": "(110)", "contact": "Sc2Sb", "termination": "H"}, "name": "Sc₂Sb on H-terminated diamond(110)", "semiconductor": "diamond", "semiconductor_face": "(110)", "contact": "Sc2Sb", "contact_structure": "relaxed from COD 8100587", "contact_space_group": "P4/nmm", "spin": "none, so any magnetic order is left out", "terminating_element": "H", "segregated_element": null, "method": "Periodic cells of alternating semiconductor and contact, each with two interfaces and its own orientation of the contact, which takes the strain. The learned potential PET-MAD chose each cell's endings and arrangement. Our DFT code then relaxed all but the semiconductor's middle in r²SCAN (PAW, 480 eV). A barrier joins r²SCAN's Fermi level to the bulk's HSE06 band edges through the electrostatic potential in that middle, with spin–orbit coupling in the valence edge. It and the interface energy are means of the cell's two interfaces. The interface energy is against the bulk semiconductor and the strained contact, whose strain energy is the learned potential's, at the chemical potentials given, which are in the middle of any range that is left free, and against the pure element for any added atoms. That with no reservoir has each cell at the potentials that favour it least, of those that the two crystals allow. A relaxation has settled once its forces are under 0.12 eV/Å and the next step promises under 0.03 eV, or once they are under 0.35 eV/Å and two steps have gained under 0.03 eV.", "check_against_measurements": {"summary": "This method failed its comparison with measurements on such contacts. Against published hole barriers of 38 contacts on bare or terminated diamond, it was 0.62 eV off (root mean square), and 0.31 eV too high on average. The difference between two contacts or terminations was 0.66 eV off, which ties with the 0.67 eV of predicting none. Compounds and interface energies are unchecked. That comparison came before terminated faces were made to keep their order, and a rerun of most of those cases was no better. The calculated gap is 5.30 eV, against a measured 5.47 (as quoted by Baumann and Nemanich, Journal of Applied Physics 83, 2072, 1998). So these values are this method's, and aren't known to be a real contact's.", "properties": {}}, "notes": ["with one cell, the barrier is that of the arrangement found, and another search could give a different one", "the interface energy includes the added atoms' binding, against their own gas or crystal, so it can be negative", "every interface is clean and at 0 K; the search lets the outer 3 to 4 Å of each crystal mix, which for a reactive metal can take up most or all of the contact, as that may be only 11 Å thick", "the search is short and can miss the lowest arrangement, and the barriers have no image lowering or band bending", "the k-mesh is shifted to leave out the zone's centre, so states at a band's very edge aren't sampled; a negative barrier means that the Fermi level lies in the band, and its size is rough", "VASP supplied the band edges' small steps from the k-mesh to the true extrema, and the spin–orbit shift", "each face has one terminating atom for each of its outer atoms, and the search favoured arrangements that keep that layer on it under the contact"], "caution": "Some of these results are doubtful; see the notes after them.", "electron_barrier_eV": 4.95, "hole_barrier_eV": 0.34, "hse06_band_gap_eV": 5.3, "interface_energy_J_per_m2": -0.4, "interface_energy_with_no_reservoir_J_per_m2": 0.21, "values_are": "means over the cells", "cells_without_a_result": 0, "barrier_standard_error_eV": 0.14, "barrier_standard_error_is": "from the 0.14 eV by which such a contact's cells usually scatter", "chemical_potentials_against_the_elements_eV": {"C": 0.0, "Sc": -0.69, "Sb": -1.37}, "cells": [{"contact_face": "(001)", "contact_strains_percent": [3.4, -2.5], "area_angstrom2": 53.8, "formula": "C168H24Sb12Sc18", "electron_barrier_eV": 4.95, "hole_barrier_eV": 0.34, "interface_energy_J_per_m2": -0.4, "rough_electron_barriers_at_the_semiconductors_upper_and_lower_faces_from_the_field_in_its_middle_eV": [4.86, 5.05], "k_mesh": [6, 2, 1], "largest_force_eV_per_angstrom": 0.182, "relaxation_settled": true, "thickest_mixed_layer_angstrom": 0.0, "contact_atoms": 30, "contact_atoms_over_3.6_angstrom_from_the_semiconductors": 30, "structure_from_the_learned_potential": {"lattice_angstrom": [[2.518, 3.561, 0.0], [-10.071, 7.121, 0.0], [-2.764, 3.253, 35.753]], "species": ["Sc", "Sc", "Sc", "Sc", "Sc", "Sc", "Sb", "Sb", "Sb", "H", "H", "H", "H", "H", "H", "H", "H", "H", "H", "H", "H", "C", "C", "C", "C", "C", "C", "C", "C", "C", "C", "C", "C", "C", "C", "C", "C", "C", "C", "C", "C", "C", "C", "C", "C", "C", "C", "C", "C", "C", "C", "C", "C", "C", "C", "C", "C", "C", "C", "C", "C", "C", "C", "C", "C", "C", "C", "C", "C", "C", "C", "C", "C", "C", "C", "C", "C", "C", "C", "C", "C", "C", "C", "C", "C", "C", "C", "C", "C", "C", "C", "C", "C", "C", "C", "C", "C", "C", "C", "C", "C", "C", "C", "C", "C", "C", "C", "C", "C", "C", "C", "C", "C", "C", "C", "C", "C", "C", "C", "C", "C", "C", "C", "C", "C", "C", "C", "C", "C", "C", "C", "C", "C", "C", "C", "C", "C", "C", "C", "C", "C", "C", "C", "C", "C", "C", "C", "C", "C", "C", "C", "C", "C", "C", "C", "C", "C", "C", "C", "C", "C", "C", "C", "C", "C", "C", "C", "C", "C", "C", "C", "C", "C", "C", "C", "C", "C", "C", "C", "C", "C", "C", "C", "C", "C", "C", "C", "C", "C", "H", "H", "H", "H", "H", "H", "H", "H", "H", "H", "H", "H", "Sb", "Sb", "Sb", "Sc", "Sc", "Sc", "Sc", "Sc", "Sc", "Sb", "Sb", "Sb", "Sc", "Sc", "Sc", "Sc", "Sc", "Sc", "Sb", "Sb", "Sb"], "cartesian_positions_angstrom": [[-5.222, 4.622, -13.903], [-8.58, 6.997, -13.903], [-1.865, 2.248, -13.899], [-5.643, 7.584, -11.495], [1.073, 2.837, -11.491], [-2.288, 5.209, -11.49], [-5.228, 4.62, -10.999], [-8.579, 6.989, -10.999], [-1.868, 2.243, -10.993], [-8.804, 8.317, -7.805], [-5.023, 6.81, -7.803], [-3.767, 4.76, -7.804], [-1.248, 4.762, -7.812], [-2.5, 3.254, -7.8], [-6.282, 4.77, -7.803], [-7.55, 6.812, -7.803], [-1.248, 1.207, -7.81], [-6.294, 8.325, -7.807], [-7.541, 10.372, -7.804], [-2.505, 6.816, -7.806], [0.003, 3.245, -7.809], [-1.248, 5.359, -6.896], [-5.024, 6.214, -6.887], [-3.765, 5.362, -6.892], [-6.284, 5.365, -6.887], [-7.546, 9.777, -6.889], [1.268, 1.799, -6.894], [-2.505, 6.215, -6.894], [-2.506, 2.653, -6.889], [-7.546, 6.216, -6.888], [0.01, 2.653, -6.89], [-1.248, 1.8, -6.893], [-6.288, 8.923, -6.892], [-3.769, 4.451, -5.664], [-5.027, 3.565, -5.664], [-2.51, 3.568, -5.663], [-3.769, 8.01, -5.661], [-1.25, 4.452, -5.664], [0.008, 0.005, -5.66], [-8.804, 8.01, -5.664], [0.008, 3.565, -5.661], [-6.286, 8.012, -5.662], [1.266, 4.45, -5.662], [-7.545, 7.127, -5.66], [-5.028, 7.126, -5.659], [-2.514, 6.231, -4.406], [0.005, 2.671, -4.404], [-3.772, 5.341, -4.404], [-1.254, 5.343, -4.403], [-7.549, 9.795, -4.403], [-6.292, 8.906, -4.403], [-2.513, 2.672, -4.406], [-1.254, 1.783, -4.402], [-5.03, 6.229, -4.402], [-7.548, 6.231, -4.404], [-6.29, 5.343, -4.403], [1.265, 1.783, -4.406], [-7.553, 7.121, -3.147], [-6.294, 8.011, -3.147], [-2.518, 7.121, -3.147], [-3.777, 4.451, -3.147], [-5.036, 7.121, -3.147], [-3.777, 8.011, -3.147], [-2.518, 3.561, -3.147], [-1.259, 4.451, -3.147], [-7.553, 10.682, -3.147], [-8.812, 8.011, -3.147], [0.0, 3.561, -3.147], [-1.259, 0.89, -3.147], [-6.294, 8.902, -1.888], [-7.553, 6.231, -1.888], [-3.777, 5.341, -1.888], [-2.518, 6.231, -1.888], [-6.294, 5.341, -1.888], [-5.036, 6.231, -1.888], [-1.259, 5.341, -1.888], [-2.518, 2.67, -1.888], [-8.812, 8.902, -1.888], [-7.553, 9.792, -1.888], [-1.259, 1.78, -1.888], [0.0, 2.67, -1.888], [-7.553, 7.121, -0.629], [-6.294, 8.011, -0.629], [-2.518, 7.121, -0.629], [-3.777, 4.451, -0.629], [-5.036, 7.121, -0.629], [-3.777, 8.011, -0.629], [-2.518, 3.561, -0.629], [-1.259, 4.451, -0.629], [-7.553, 10.682, -0.629], [-8.812, 8.011, -0.629], [0.0, 3.561, -0.629], [1.259, 4.451, -0.629], [-6.294, 8.902, 0.629], [-7.553, 6.231, 0.629], [-3.777, 5.341, 0.629], [-2.518, 6.231, 0.629], [-6.294, 5.341, 0.629], [-5.036, 6.231, 0.629], [-1.259, 5.341, 0.629], [-2.518, 2.67, 0.629], [-8.812, 8.902, 0.629], [-7.553, 9.792, 0.629], [-1.259, 1.78, 0.629], [0.0, 2.67, 0.629], [-7.553, 7.121, 1.888], [-6.294, 8.011, 1.888], [-2.518, 7.121, 1.888], [-3.777, 4.451, 1.888], [-5.036, 7.121, 1.888], [-3.777, 8.011, 1.888], [-2.518, 3.561, 1.888], [-1.259, 4.451, 1.888], [-7.553, 10.682, 1.888], [-8.812, 8.011, 1.888], [0.0, 3.561, 1.888], [1.259, 4.451, 1.888], [-6.294, 8.902, 3.147], [-7.553, 6.231, 3.147], [-3.777, 5.341, 3.147], [-2.518, 6.231, 3.147], [-6.294, 5.341, 3.147], [-5.036, 6.231, 3.147], [-1.259, 5.341, 3.147], [-2.518, 2.67, 3.147], [-8.812, 8.902, 3.147], [-7.553, 9.792, 3.147], [-1.259, 1.78, 3.147], [0.0, 2.67, 3.147], [-2.517, 3.56, 4.405], [-5.036, 7.121, 4.407], [-5.035, 3.561, 4.405], [-3.776, 4.451, 4.405], [-6.293, 8.012, 4.406], [-0.0, 0.0, 4.403], [-0.0, 3.562, 4.406], [-3.776, 8.011, 4.406], [-7.552, 7.121, 4.406], [-1.26, 4.45, 4.403], [1.259, 4.451, 4.405], [-8.812, 8.01, 4.404], [-2.518, 6.231, 5.664], [-2.517, 2.67, 5.664], [-5.032, 6.232, 5.664], [-6.292, 5.345, 5.662], [-3.777, 5.339, 5.665], [-7.552, 9.79, 5.661], [-6.293, 8.902, 5.663], [1.258, 1.78, 5.662], [-7.554, 6.231, 5.664], [-1.258, 5.34, 5.66], [-0.0, 2.672, 5.664], [-1.258, 1.781, 5.661], [-7.554, 7.121, 6.922], [-5.03, 7.119, 6.924], [-2.518, 3.56, 6.922], [-5.038, 3.557, 6.926], [-3.778, 4.449, 6.922], [-3.775, 8.015, 6.919], [0.002, -0.004, 6.921], [-1.256, 4.45, 6.92], [1.263, 4.452, 6.918], [-8.813, 8.014, 6.923], [-6.291, 8.011, 6.919], [0.004, 3.558, 6.924], [-5.036, 6.226, 8.182], [-6.295, 5.344, 8.18], [-3.78, 5.339, 8.183], [-2.521, 6.226, 8.185], [-1.261, 5.341, 8.182], [0.002, 2.666, 8.184], [-7.554, 9.788, 8.18], [-7.554, 6.225, 8.178], [-2.52, 2.666, 8.18], [-1.26, 1.782, 8.179], [-6.295, 8.905, 8.177], [1.261, 1.784, 8.182], [-5.042, 3.577, 9.414], [-5.033, 7.144, 9.405], [-3.78, 4.429, 9.413], [-3.778, 7.994, 9.408], [-2.517, 3.579, 9.409], [0.002, 0.018, 9.407], [-7.551, 7.137, 9.406], [0.003, 3.58, 9.41], [1.263, 4.434, 9.412], [-1.257, 4.43, 9.411], [-6.293, 7.993, 9.406], [-8.811, 7.99, 9.406], [-2.526, 6.544, 10.331], [-7.55, 6.542, 10.323], [-3.775, 5.023, 10.331], [-2.519, 2.974, 10.32], [-5.033, 6.55, 10.321], [0.009, 2.992, 10.331], [-7.553, 10.104, 10.322], [-6.301, 5.034, 10.32], [-1.253, 1.468, 10.329], [-1.26, 5.028, 10.325], [-6.286, 8.584, 10.324], [-8.815, 8.588, 10.32], [-1.688, 6.099, 13.557], [1.667, 3.716, 13.561], [-5.044, 8.468, 13.564], [-1.27, 3.127, 14.047], [-7.983, 7.874, 14.049], [-4.626, 5.504, 14.049], [-1.686, 6.094, 16.46], [1.67, 3.721, 16.462], [-5.044, 8.469, 16.464], [-1.27, 3.128, 16.982], [-7.984, 7.875, 16.984], [-4.626, 5.502, 16.984], [-0.012, 4.908, 19.122], [-6.725, 9.655, 19.123], [-3.368, 7.282, 19.123], [-2.95, 4.314, 19.192], [0.407, 1.94, 19.192], [-6.306, 6.687, 19.193], [-1.694, 6.096, 21.329], [1.664, 3.722, 21.327], [-5.05, 8.468, 21.33]]}, "structure_relaxed_in_r2scan": {"lattice_angstrom": [[2.518, 3.561, 0.0], [-10.071, 7.121, 0.0], [-2.758, 3.253, 35.687]], "species": ["Sc", "Sc", "Sc", "Sc", "Sc", "Sc", "Sb", "Sb", "Sb", "H", "H", "H", "H", "H", "H", "H", "H", "H", "H", "H", "H", "C", "C", "C", "C", "C", "C", "C", "C", "C", "C", "C", "C", "C", "C", "C", "C", "C", "C", "C", "C", "C", "C", "C", "C", "C", "C", "C", "C", "C", "C", "C", "C", "C", "C", "C", "C", "C", "C", "C", "C", "C", "C", "C", "C", "C", "C", "C", "C", "C", "C", "C", "C", "C", "C", "C", "C", "C", "C", "C", "C", "C", "C", "C", "C", "C", "C", "C", "C", "C", "C", "C", "C", "C", "C", "C", "C", "C", "C", "C", "C", "C", "C", "C", "C", "C", "C", "C", "C", "C", "C", "C", "C", "C", "C", "C", "C", "C", "C", "C", "C", "C", "C", "C", "C", "C", "C", "C", "C", "C", "C", "C", "C", "C", "C", "C", "C", "C", "C", "C", "C", "C", "C", "C", "C", "C", "C", "C", "C", "C", "C", "C", "C", "C", "C", "C", "C", "C", "C", "C", "C", "C", "C", "C", "C", "C", "C", "C", "C", "C", "C", "C", "C", "C", "C", "C", "C", "C", "C", "C", "C", "C", "C", "C", "C", "C", "C", "C", "C", "H", "H", "H", "H", "H", "H", "H", "H", "H", "H", "H", "H", "Sb", "Sb", "Sb", "Sc", "Sc", "Sc", "Sc", "Sc", "Sc", "Sb", "Sb", "Sb", "Sc", "Sc", "Sc", "Sc", "Sc", "Sc", "Sb", "Sb", "Sb"], "cartesian_positions_angstrom": [[-5.225, 4.622, -13.886], [-8.582, 6.996, -13.886], [-1.868, 2.248, -13.886], [-5.645, 7.59, -11.399], [1.068, 2.843, -11.398], [-2.287, 5.216, -11.398], [-5.224, 4.623, -10.99], [-8.582, 6.996, -10.991], [-1.868, 2.249, -10.99], [-8.82, 8.323, -7.81], [-5.028, 6.802, -7.815], [-3.776, 4.762, -7.818], [-1.256, 4.765, -7.82], [-2.522, 3.246, -7.818], [-6.289, 4.766, -7.813], [-7.553, 6.803, -7.808], [-1.268, 1.21, -7.816], [-6.298, 8.33, -7.811], [-7.554, 10.367, -7.811], [-2.517, 6.808, -7.818], [-0.011, 3.247, -7.816], [-1.26, 5.359, -6.902], [-5.031, 6.21, -6.896], [-3.772, 5.357, -6.902], [-6.29, 5.359, -6.897], [-7.557, 9.772, -6.895], [1.253, 1.801, -6.896], [-2.516, 6.214, -6.901], [-2.522, 2.654, -6.901], [-7.55, 6.21, -6.892], [-0.007, 2.653, -6.899], [-1.265, 1.8, -6.898], [-6.295, 8.924, -6.893], [-3.776, 4.448, -5.669], [-5.034, 3.564, -5.669], [-2.518, 3.564, -5.669], [-3.775, 8.008, -5.667], [-1.26, 4.449, -5.669], [-0.0, 0.005, -5.667], [-8.812, 8.009, -5.666], [-0.001, 3.565, -5.669], [-6.294, 8.008, -5.666], [1.258, 4.448, -5.668], [-7.553, 7.126, -5.666], [-5.035, 7.125, -5.668], [-2.517, 6.233, -4.407], [-0.002, 2.672, -4.407], [-3.775, 5.341, -4.406], [-1.26, 5.34, -4.406], [-7.553, 9.793, -4.407], [-6.294, 8.902, -4.405], [-2.519, 2.671, -4.407], [-1.26, 1.78, -4.406], [-5.034, 6.231, -4.406], [-7.552, 6.231, -4.406], [-6.293, 5.341, -4.406], [1.258, 1.782, -4.406], [-7.553, 7.121, -3.147], [-6.294, 8.011, -3.147], [-2.518, 7.121, -3.147], [-3.777, 4.451, -3.147], [-5.036, 7.121, -3.147], [-3.777, 8.011, -3.147], [-2.518, 3.561, -3.147], [-1.259, 4.451, -3.147], [-7.553, 10.682, -3.147], [-8.812, 8.011, -3.147], [0.0, 3.561, -3.147], [-1.259, 0.89, -3.147], [-6.294, 8.902, -1.888], [-7.553, 6.231, -1.888], [-3.777, 5.341, -1.888], [-2.518, 6.231, -1.888], [-6.294, 5.341, -1.888], [-5.036, 6.231, -1.888], [-1.259, 5.341, -1.888], [-2.518, 2.67, -1.888], [-8.812, 8.902, -1.888], [-7.553, 9.792, -1.888], [-1.259, 1.78, -1.888], [0.0, 2.67, -1.888], [-7.553, 7.121, -0.629], [-6.294, 8.011, -0.629], [-2.518, 7.121, -0.629], [-3.777, 4.451, -0.629], [-5.036, 7.121, -0.629], [-3.777, 8.011, -0.629], [-2.518, 3.561, -0.629], [-1.259, 4.451, -0.629], [-7.553, 10.682, -0.629], [-8.812, 8.011, -0.629], [0.0, 3.561, -0.629], [1.259, 4.451, -0.629], [-6.294, 8.902, 0.629], [-7.553, 6.231, 0.629], [-3.777, 5.341, 0.629], [-2.518, 6.231, 0.629], [-6.294, 5.341, 0.629], [-5.036, 6.231, 0.629], [-1.259, 5.341, 0.629], [-2.518, 2.67, 0.629], [-8.812, 8.902, 0.629], [-7.553, 9.792, 0.629], [-1.259, 1.78, 0.629], [0.0, 2.67, 0.629], [-7.553, 7.121, 1.888], [-6.294, 8.011, 1.888], [-2.518, 7.121, 1.888], [-3.777, 4.451, 1.888], [-5.036, 7.121, 1.888], [-3.777, 8.011, 1.888], [-2.518, 3.561, 1.888], [-1.259, 4.451, 1.888], [-7.553, 10.682, 1.888], [-8.812, 8.011, 1.888], [0.0, 3.561, 1.888], [1.259, 4.451, 1.888], [-6.294, 8.902, 3.147], [-7.553, 6.231, 3.147], [-3.777, 5.341, 3.147], [-2.518, 6.231, 3.147], [-6.294, 5.341, 3.147], [-5.036, 6.231, 3.147], [-1.259, 5.341, 3.147], [-2.518, 2.67, 3.147], [-8.812, 8.902, 3.147], [-7.553, 9.792, 3.147], [-1.259, 1.78, 3.147], [0.0, 2.67, 3.147], [-2.518, 3.559, 4.408], [-5.036, 7.121, 4.407], [-5.034, 3.561, 4.406], [-3.775, 4.452, 4.408], [-6.294, 8.013, 4.408], [-0.002, 0.0, 4.406], [0.0, 3.558, 4.409], [-3.776, 8.01, 4.407], [-7.552, 7.12, 4.408], [-1.259, 4.45, 4.407], [1.257, 4.452, 4.407], [-8.812, 8.01, 4.406], [-2.516, 6.231, 5.666], [-2.518, 2.669, 5.668], [-5.033, 6.232, 5.668], [-6.292, 5.342, 5.664], [-3.775, 5.341, 5.669], [-7.555, 9.791, 5.665], [-6.295, 8.903, 5.668], [1.258, 1.778, 5.667], [-7.552, 6.23, 5.667], [-1.259, 5.34, 5.667], [-0.0, 2.67, 5.67], [-1.259, 1.78, 5.668], [-7.554, 7.122, 6.925], [-5.031, 7.122, 6.926], [-2.514, 3.559, 6.927], [-5.035, 3.559, 6.927], [-3.775, 4.448, 6.926], [-3.773, 8.015, 6.925], [0.0, -0.0, 6.924], [-1.258, 4.453, 6.928], [1.259, 4.451, 6.928], [-8.813, 8.013, 6.928], [-6.292, 8.01, 6.925], [-0.0, 3.56, 6.929], [-5.034, 6.227, 8.187], [-6.294, 5.344, 8.189], [-3.775, 5.342, 8.188], [-2.516, 6.226, 8.188], [-1.257, 5.343, 8.191], [0.001, 2.666, 8.19], [-7.552, 9.792, 8.188], [-7.553, 6.228, 8.187], [-2.517, 2.667, 8.19], [-1.259, 1.784, 8.189], [-6.295, 8.905, 8.185], [1.261, 1.784, 8.191], [-5.03, 3.576, 9.419], [-5.034, 7.142, 9.416], [-3.772, 4.428, 9.417], [-3.771, 7.99, 9.418], [-2.512, 3.577, 9.422], [-0.004, 0.018, 9.422], [-7.555, 7.14, 9.418], [0.002, 3.579, 9.421], [1.258, 4.434, 9.42], [-1.256, 4.434, 9.424], [-6.295, 7.991, 9.415], [-8.815, 7.992, 9.421], [-2.509, 6.544, 10.336], [-7.552, 6.542, 10.333], [-3.77, 5.019, 10.337], [-2.518, 2.983, 10.339], [-5.036, 6.55, 10.335], [0.003, 2.985, 10.338], [-7.559, 10.11, 10.341], [-6.291, 5.021, 10.336], [-1.261, 1.463, 10.338], [-1.253, 5.03, 10.339], [-6.292, 8.586, 10.331], [-8.819, 8.587, 10.339], [-1.688, 6.095, 13.54], [1.668, 3.722, 13.539], [-5.046, 8.468, 13.539], [-1.269, 3.128, 13.948], [-7.984, 7.875, 13.947], [-4.626, 5.502, 13.949], [-1.689, 6.095, 16.437], [1.668, 3.721, 16.436], [-5.046, 8.469, 16.436], [-1.269, 3.128, 16.911], [-7.983, 7.876, 16.91], [-4.626, 5.502, 16.911], [-0.011, 4.908, 19.1], [-6.725, 9.656, 19.1], [-3.368, 7.282, 19.101], [-2.948, 4.315, 19.137], [0.409, 1.941, 19.137], [-6.305, 6.689, 19.137], [-1.689, 6.095, 21.327], [1.668, 3.721, 21.327], [-5.046, 8.469, 21.327]]}}], "notes_on_the_results": {"notes": ["at hole barriers under 0.59 eV the Fermi level is inside r²SCAN's own valence band, whose holes may hold the barrier up", "the search could add or remove atoms at the chemical potentials given, as if from a reservoir, and the interface energy includes what that gained; had the two crystals been their only source, with pure elements left over, the same cells would give 0.21 J/m², or less if those elements reacted in turn"]}, "run_times": ["structure search with the learned potential PET-MAD (222 atoms): 1,535 s on 16 vCPUs (AMD EPYC).", "r²SCAN relaxation in our DFT code (222 atoms): 474 s on 16 vCPUs (Intel Xeon).", "r²SCAN single point in our DFT code (222 atoms): 599 s on 16 vCPUs (Intel Xeon)."]}